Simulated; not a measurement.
{"formula": "CsRbGeTeS2", "space_group": "C2/m", "property": "orbital make-up of the electronic states", "method": {"name": "r²SCAN+rVV10, with Löwdin's projections of the states", "program": "our DFT code", "known_error": "In our tests on 61 crystals, our DFT code and VASP agreed within 0.05 eV on a centre and 1 point on a share nine times in ten, but another choice of orbitals often changes a share by 10 to 60% of itself, and typically moves a centre by 0.1 eV, or by 0.3 for an early metal's d and 0.7 for a metal's p."}, "notes": ["Our DFT code projects the states on free atoms' orbitals, made orthogonal by Löwdin's method, and our own script averages over energy, so counts and shares are approximate.", "A shell's centre is the mean energy of the middle 80% of its filled states, over all its element's atoms, and its marks are the means around their 10% and 90% points. Its count includes its share of the bonds, so a formally empty shell has one too.", "Energies are from the valence-band top, and states are counted down to −17 eV. A shell may have gaps between its marks, so its centre is a mean and needn't be a level. Weight in a distant band can pull a mark far out, and the centre too.", "The shares of the highest filled and the lowest empty state are means over any states that are degenerate with them. Those within 0.3 eV can differ, since a flatter band nearby can outweigh that state.", "The rest of the states lies in shells that aren't named, such as most elements' outer s, or in no orbital, as between the atoms. Most metals' empty p shells aren't projected on, so their neighbours' counts and shares take in part of that weight.", "The empty d shell of Cs isn't projected on, so the other atoms' shares take in part of that weight.", "These states are calculated without spin–orbit coupling, which would split Cs 5p, Rb 4p and Te 5p.", "The remaining notes are on the crystal's structure and ground state.", "The gap in r²SCAN+rVV10 is typically 20 to 30% too narrow, by our tests."], "structure": {"cell": {"a": 14.604, "b": 7.371, "c": 10.35, "beta": 128.61}, "sites": [["Cs", "4i", 0.1828, 0, 0.7976], ["Rb", "4i", 0.4072, 0, 0.6639], ["Ge", "4i", 0.1163, 0, 0.1851], ["Te", "4i", 0.3158, 0, 0.2562], ["S", "4g", 0, 0.2283, 0], ["S", "4i", 0.1155, 0, 0.3926]], "relaxed_in": "r²SCAN+rVV10", "starting_structure": "a calculated one from the Open Quantum Materials Database"}, "values": {"filled_shells": {"Cs 5p": {"electrons_per_atom": 6.0, "centre_eV": -8.0, "lower_mark_eV": -8.1, "upper_mark_eV": -7.8}, "Rb 4p": {"electrons_per_atom": 6.0, "centre_eV": -10.65, "lower_mark_eV": -10.9, "upper_mark_eV": -10.4}, "Ge 4s": {"electrons_per_atom": 1.2, "centre_eV": -9.63, "lower_mark_eV": -14.4, "upper_mark_eV": -6.3}, "Ge 4p": {"electrons_per_atom": 2.3, "centre_eV": null, "lower_mark_eV": null, "upper_mark_eV": -2.5}, "Te 5s": {"electrons_per_atom": 1.8, "centre_eV": -9.74, "lower_mark_eV": -10.8, "upper_mark_eV": -6.2}, "Te 5p": {"electrons_per_atom": 4.8, "centre_eV": -0.92, "lower_mark_eV": -3.7, "upper_mark_eV": -0.2}, "S 3p": {"electrons_per_atom": 4.8, "centre_eV": -2.1, "lower_mark_eV": -5.3, "upper_mark_eV": -0.7}}, "shares_within_0.3_eV_of_the_valence_band_top_percent": {"Te 5p": 79, "S 3p": 16, "Ge 4p": 1, "the rest": 4}, "shares_within_0.3_eV_of_the_conduction_band_bottom_percent": {"S 3p": 35, "Ge 4s": 29, "Te 5p": 14, "Ge 4p": 7, "Te 5s": 1, "the rest": 15}, "shares_of_the_highest_filled_state_percent": {"Te 5p": 80, "S 3p": 16, "the rest": 3}, "shares_of_the_lowest_empty_state_percent": {"S 3p": 32, "Ge 4s": 29, "Te 5p": 10, "Ge 4p": 8, "the rest": 21}}, "ground_state": {"method": "r²SCAN+rVV10", "program": "our DFT code", "energy_above_hull_meV_per_atom": 34, "magnetic_order": "none"}, "notes_on_the_results": {"notes": ["Part of Ge 4p lies far down, among the s bands, which pull its lower mark down to −12.6 eV, and can pull its centre too, which comes out at −5.64 eV, so neither is given as a value.", "The highest energy at which Cs 5p holds most of the states is −7.82 eV, and the next band begins 0.40 eV above that. The highest energy at which Rb 4p holds most of the states is −10.52 eV, and the next band begins 0.20 eV above that."]}, "run_times": {"this_property": ["Our DFT code, r²SCAN+rVV10 single point with density of states (12 atoms, 4×4×4 k-mesh, 9×9×9 k-mesh for the density of states): 73 s on 16 vCPUs (Intel Xeon)."]}}